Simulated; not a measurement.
{"formula": "SrFeGa3", "space_group": "Pm-3m", "property": "core-level shift in X-ray photoemission", "of": {"line": "Ga 2p", "reference": "gallium, in space group 64"}, "method": {"name": "r²SCAN without spin–orbit coupling, with a core electron lifted to the Fermi level on one atom in a supercell of 40 atoms, and the valence electrons relaxed (ΔSCF). Our own script subtracts the reference crystal's result", "program": "VASP 6.6.1", "known_error": "Our only tests on magnets were ten lines of Fe, Co, Ni, NiO, Co₃Sn₂S₂, CuBi₂O₄ and VN (to which r²SCAN gives moments), of which divalent Cu's lay 1.5 eV below the measured one, and the others from 0.7 below to 0.4 above, while in ionic oxides without moments most lines were about 1 eV too high."}, "notes": ["A positive shift is a higher binding energy than the reference's. The initial-state part is from the level's depth in the ground state, and the screening part is positive where the hole is screened less well than in the reference. Satellites, vibrations and surfaces are left out.", "The level's depth is from the crystal's own cell, and the screening part from two runs of the supercell with the same settings, with the hole and without. There the hole's atom is a species of its own, and the others may have softer PAW files.", "The reference was calculated at its measured structure.", "The remaining notes are on the crystal's structure and ground state.", "r²SCAN puts the magnetic metals Cr, Fe and Co too low in energy beside many of their compounds, so one that has been made can seem unstable, most of all where that element is among its competing phases.", "r²SCAN can give a metal moments that are too large, or that the real one lacks, and can choose the wrong order."], "structure": {"cell": {"a": 4.655}, "sites": [["Sr", "1a", 0, 0, 0], ["Fe", "1b", 0.5, 0.5, 0.5], ["Ga", "3c", 0, 0.5, 0.5]], "relaxed_in": "r²SCAN", "starting_structure": "a calculated one from the Alexandria database"}, "values": {"binding_energy_from_the_fermi_level_eV": 1116.5, "binding_energy_shift_eV": 0.1, "initial_state_part_eV": 0.09, "screening_part_eV": 0.01, "counted_from": "the Fermi level", "reference_counted_from": "the Fermi level"}, "ground_state": {"method": "r²SCAN", "program": "our DFT code", "energy_above_hull_meV_per_atom": 154, "magnetic_order": "antiferromagnetic"}, "notes_on_the_results": {"notes": ["The spins were started in the crystal's antiferromagnetic order. The reference, gallium, is calculated with no moments allowed, so any shift includes what the moments themselves do."]}, "run_times": {"this_property": ["VASP, r²SCAN ground state with its core levels, 2 runs: 2.0 min (4 atoms, 2,700 k-points) and 2.8 min (10 atoms, 432 k-points, spin-polarised) on 16 vCPUs.", "VASP, r²SCAN ΔSCF core-level binding energy from a ground state and a core-hole run, 2 runs: 2.7 min (32 atoms, 36 k-points) and 20 min (40 atoms, 32 k-points, spin-polarised) on 16 vCPUs (AMD EPYC).", "Together these used 7.4 vCPU-hours.", "Its runs, timed or not, include those on its reference."]}}